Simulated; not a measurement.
{"material": "amorphous Al₀.₇Y₀.₃O₁.₅ on monolayer MoTe₂", "family": "amorphous insulators on monolayer channels", "design": {"channel": "MoTe2", "host": "Al", "guest": "Y", "share": 0.3, "nitrogen": 0}, "what": "one cell of amorphous Al₀.₇Y₀.₃O₁.₅", "formula": "Al32Y14O69", "method": "Quenched from the melt with the learned potential PET-MAD, which also gave the vibrations, and relaxed with its cell in r²SCAN (our DFT code). The gap with vibrations is from one snapshot, so its difference from the gap at rest is noisy. A gap is at Γ. It passes over one filled level for every 20 anions, and up to as many empty ones that are spread over fewer than ten atoms. Our DFT code is version 0.2.0, and VASP is version 6.6.1, in our patched build r10. PET-MAD gives forces in two ways, as the gradient of its energy and by a quicker direct prediction, which needn't agree with it. This cell was quenched with the gradient, and the glasses in the method's own check against measurements with the direct forces. The optical permittivity is from r²SCAN in VASP.", "check_against_measurements": {"summary": "This method failed its check, against 20 barriers for holes by photoemission on MoS₂ and WS₂ of one or more layers. A change of insulator was 1.31 eV off (root mean square), where 0.5 was allowed and predicting no change gives 1.28. The values were 1.0 eV off, and the worst, one each of TiO₂ and ZnO, 2.5 eV. Three changes of channel on silica were 0.95 eV off, against 0.57. Six conduction edges by internal photoemission were from 0.4 eV too low to 1.4 eV too high. These figures are from before hydrogen was tethered to the anions in the melt. The channel's gap, which the barrier for electrons subtracts, is unchecked, as are the density, the permittivity and the bonds.", "properties": {}}, "caveats": ["By our own rule, a cell is partly crystallised if its cations' strongest Bragg peak is over half a perfect crystal's. Glassy ones have 0.15 to 0.4 of it, and some lie between.", "The hybrid's gaps of these glasses can miss those of real films by about 2 eV either way. Silica's is 9.9 eV against a measured 8.9 (Afanas'ev and Stesmans, 2000)."], "quench_ps": 13.8, "partly_crystallised": false, "density_g_cm3": 3.718, "optical_permittivity_zz": 3.104, "gap_ev": {"r2scan": 4.515, "hse06": 5.541, "dielectric_dependent_pbe0": 6.968, "dielectric_dependent_pbe0_with_vibrations": 6.645}, "cations": {"Al": {"anions_around": 4.344, "median_bond_angstrom": 1.777}, "Y": {"anions_around": 6.857, "median_bond_angstrom": 2.331}}, "largest_force_left_ev_angstrom": 0.048, "structure_from_learned_potential": {"lattice_angstrom": [[11.289, 0.0, 0.0], [0.0, 11.289, 0.0], [0.0, 0.0, 11.289]], "sites_fractional": [["O", 0.9924, 0.2675, 0.911], ["Y", 0.6696, 0.686, 0.1543], ["Y", 0.372, 0.7629, 0.0098], ["O", 0.2621, 0.3845, 0.1604], ["O", 0.7671, 0.1886, 0.5129], ["O", 0.9886, 0.2693, 0.1711], ["O", 0.5162, 0.054, 0.5873], ["Al", 0.2291, 0.5358, 0.1193], ["O", 0.7618, 0.8942, 0.9487], ["O", 0.992, 0.0279, 0.2998], ["O", 0.0907, 0.565, 0.4695], ["O", 0.8184, 0.079, 0.1029], ["O", 0.7998, 0.5572, 0.7587], ["O", 0.8464, 0.9286, 0.442], ["O", 0.1227, 0.1815, 0.7164], ["Al", 0.7122, 0.5087, 0.6292], ["Y", 0.4384, 0.9442, 0.7361], ["O", 0.2567, 0.8958, 0.6233], ["O", 0.3692, 0.8543, 0.1778], ["Y", 0.3909, 0.7128, 0.3103], ["Al", 0.8908, 0.0859, 0.4445], ["Al", 0.1153, 0.6859, 0.3755], ["Al", 0.8101, 0.5559, 0.418], ["Y", 0.6446, 0.3669, 0.0648], ["Al", 0.6036, 0.3454, 0.8066], ["O", 0.4598, 0.2865, 0.7736], ["Al", 0.3131, 0.0251, 0.9545], ["Al", 0.5675, 0.9624, 0.4699], ["Al", 0.0712, 0.3308, 0.7782], ["O", 0.8716, 0.0779, 0.795], ["O", 0.1385, 0.6859, 0.7419], ["O", 0.8097, 0.1375, 0.3106], ["O", 0.2308, 0.7771, 0.4107], ["O", 0.0622, 0.9281, 0.7823], ["O", 0.5772, 0.7651, 0.0054], ["Al", 0.6016, 0.701, 0.4813], ["O", 0.5895, 0.9996, 0.116], ["O", 0.3116, 0.2648, 0.598], ["O", 0.6544, 0.5427, 0.4483], ["Y", 0.0425, 0.413, 0.3054], ["O", 0.9083, 0.2979, 0.7101], ["Al", 0.6864, 0.088, 0.1935], ["O", 0.4555, 0.329, 0.0204], ["O", 0.002, 0.7892, 0.5835], ["Al", 0.8556, 0.9336, 0.062], ["O", 0.4627, 0.7483, 0.7822], ["O", 0.6025, 0.0642, 0.3499], ["O", 0.3731, 0.5234, 0.6959], ["Al", 0.563, 0.4591, 0.3478], ["Al", 0.2859, 0.9096, 0.4698], ["Al", 0.857, 0.5264, 0.9033], ["Al", 0.2904, 0.226, 0.7545], ["O", 0.8298, 0.8354, 0.1841], ["O", 0.9765, 0.2642, 0.4421], ["O", 0.8366, 0.4087, 0.0045], ["Al", 0.928, 0.1327, 0.2039], ["O", 0.653, 0.2393, 0.2063], ["Al", 0.7708, 0.9579, 0.8032], ["Al", 0.8376, 0.8231, 0.5617], ["O", 0.5859, 0.4796, 0.8873], ["O", 0.2033, 0.3451, 0.397], ["Y", 0.5093, 0.245, 0.5844], ["Y", 0.9701, 0.66, 0.1405], ["O", 0.2249, 0.3391, 0.8418], ["O", 0.2519, 0.0468, 0.4063], ["Al", 0.3262, 0.3609, 0.3052], ["Al", 0.3536, 0.2596, 0.1086], ["O", 0.6478, 0.3714, 0.6606], ["O", 0.0996, 0.4234, 0.6524], ["O", 0.6149, 0.6308, 0.6509], ["O", 0.007, 0.5112, 0.8503], ["O", 0.5841, 0.32, 0.4182], ["Y", 0.6709, 0.7078, 0.8305], ["O", 0.0581, 0.4816, 0.092], ["Al", 0.92, 0.888, 0.3098], ["O", 0.3081, 0.1163, 0.0767], ["Y", 0.3814, 0.4504, 0.881], ["O", 0.651, 0.8442, 0.527], ["O", 0.3213, 0.0863, 0.8118], ["Y", 0.4063, 0.0273, 0.2491], ["O", 0.0028, 0.7618, 0.3074], ["O", 0.0016, 0.956, 0.0363], ["O", 0.9923, 0.0655, 0.5657], ["Y", 0.1532, 0.1777, 0.5027], ["O", 0.8225, 0.6743, 0.5144], ["Al", 0.9799, 0.3554, 0.0401], ["O", 0.2445, 0.5778, 0.959], ["O", 0.3958, 0.2322, 0.2587], ["Al", 0.8725, 0.2985, 0.5584], ["O", 0.4072, 0.4769, 0.3685], ["Al", 0.5938, 0.9287, 0.976], ["O", 0.1525, 0.5995, 0.246], ["O", 0.4422, 0.942, 0.9427], ["O", 0.8828, 0.5382, 0.2853], ["O", 0.5886, 0.7231, 0.3212], ["O", 0.3674, 0.6141, 0.1404], ["Al", 0.68, 0.209, 0.37], ["Al", 0.0143, 0.0655, 0.719], ["Al", 0.8517, 0.23, 0.8403], ["Al", 0.1164, 0.6187, 0.8807], ["O", 0.0518, 0.7277, 0.9716], ["Al", 0.0806, 0.8786, 0.9348], ["O", 0.6189, 0.4986, 0.2064], ["O", 0.7049, 0.2553, 0.8818], ["Y", 0.9847, 0.5892, 0.6394], ["O", 0.8044, 0.6406, 0.9982], ["O", 0.4333, 0.9044, 0.4116], ["O", 0.8424, 0.4529, 0.5364], ["Y", 0.2524, 0.4665, 0.5553], ["Al", 0.1229, 0.8274, 0.6734], ["O", 0.6173, 0.9686, 0.815], ["O", 0.2304, 0.8933, 0.952], ["Al", 0.4568, 0.6476, 0.6636], ["O", 0.445, 0.6831, 0.5135], ["O", 0.8004, 0.8345, 0.7161]]}, "structure_after_r2scan": {"lattice_angstrom": [[11.419, -0.226, 0.154], [-0.226, 11.198, 0.139], [0.154, 0.139, 11.228]], "sites_fractional": [["O", 0.9871, 0.2705, 0.9127], ["Y", 0.6655, 0.6949, 0.1512], ["Y", 0.3695, 0.7621, 0.006], ["O", 0.263, 0.3841, 0.158], ["O", 0.7655, 0.1835, 0.5158], ["O", 0.9891, 0.273, 0.1724], ["O", 0.5089, 0.0601, 0.5821], ["Al", 0.2254, 0.5361, 0.1188], ["O", 0.7578, 0.8978, 0.9511], ["O", 0.9921, 0.0288, 0.2993], ["O", 0.0889, 0.56, 0.4686], ["O", 0.8226, 0.0788, 0.1037], ["O", 0.8005, 0.5592, 0.7585], ["O", 0.8482, 0.9196, 0.4472], ["O", 0.1216, 0.1769, 0.7184], ["Al", 0.7163, 0.5186, 0.6263], ["Y", 0.4413, 0.9428, 0.7338], ["O", 0.2618, 0.8965, 0.6245], ["O", 0.3646, 0.8552, 0.174], ["Y", 0.3842, 0.7135, 0.3072], ["Al", 0.8905, 0.0839, 0.4478], ["Al", 0.1114, 0.6864, 0.375], ["Al", 0.8148, 0.559, 0.4194], ["Y", 0.6455, 0.3712, 0.0658], ["Al", 0.602, 0.3504, 0.8067], ["O", 0.4588, 0.29, 0.7754], ["Al", 0.316, 0.0255, 0.952], ["Al", 0.5572, 0.9655, 0.4676], ["Al", 0.0771, 0.3215, 0.7794], ["O", 0.872, 0.0781, 0.799], ["O", 0.146, 0.6821, 0.7405], ["O", 0.8113, 0.133, 0.3137], ["O", 0.2274, 0.777, 0.4118], ["O", 0.062, 0.9229, 0.7819], ["O", 0.571, 0.766, 0.0025], ["Al", 0.5898, 0.7024, 0.4781], ["O", 0.5905, 0.002, 0.1129], ["O", 0.3139, 0.2695, 0.5972], ["O", 0.6582, 0.5517, 0.4441], ["Y", 0.0428, 0.4116, 0.3106], ["O", 0.9116, 0.2982, 0.7077], ["Al", 0.688, 0.0875, 0.1928], ["O", 0.4596, 0.3295, 0.0195], ["O", 0.0134, 0.7834, 0.5847], ["Al", 0.8548, 0.9345, 0.0601], ["O", 0.4582, 0.7437, 0.7856], ["O", 0.6015, 0.0651, 0.3455], ["O", 0.3708, 0.5162, 0.7009], ["Al", 0.5682, 0.4623, 0.3471], ["Al", 0.2823, 0.9113, 0.469], ["Al", 0.8554, 0.5318, 0.9041], ["Al", 0.2961, 0.2281, 0.755], ["O", 0.8284, 0.8343, 0.187], ["O", 0.9759, 0.2598, 0.4454], ["O", 0.8383, 0.4147, 0.0124], ["Al", 0.9282, 0.1333, 0.2055], ["O", 0.6651, 0.2411, 0.2046], ["Al", 0.7695, 0.9559, 0.8011], ["Al", 0.8616, 0.8166, 0.5697], ["O", 0.5865, 0.4889, 0.8829], ["O", 0.2037, 0.347, 0.3968], ["Y", 0.5094, 0.252, 0.5832], ["Y", 0.9675, 0.6581, 0.1418], ["O", 0.226, 0.3314, 0.848], ["O", 0.2482, 0.049, 0.4066], ["Al", 0.3273, 0.3608, 0.3029], ["Al", 0.3513, 0.2599, 0.1071], ["O", 0.6479, 0.3774, 0.6587], ["O", 0.1105, 0.4228, 0.6581], ["O", 0.6097, 0.6293, 0.6497], ["O", 0.0028, 0.5153, 0.852], ["O", 0.595, 0.3222, 0.4149], ["Y", 0.6623, 0.6968, 0.8322], ["O", 0.0618, 0.4852, 0.092], ["Al", 0.9196, 0.8863, 0.3104], ["O", 0.3082, 0.1149, 0.0744], ["Y", 0.38, 0.4514, 0.886], ["O", 0.6246, 0.8452, 0.5295], ["O", 0.324, 0.0849, 0.8064], ["Y", 0.4051, 0.0279, 0.2439], ["O", 0.9999, 0.7606, 0.3082], ["O", 0.0008, 0.951, 0.0339], ["O", 0.9891, 0.059, 0.5687], ["Y", 0.1544, 0.1776, 0.5052], ["O", 0.8265, 0.6686, 0.5268], ["Al", 0.9785, 0.3604, 0.0403], ["O", 0.2453, 0.5795, 0.9579], ["O", 0.3952, 0.2338, 0.256], ["Al", 0.869, 0.2964, 0.5591], ["O", 0.4135, 0.4712, 0.3702], ["Al", 0.593, 0.9315, 0.9727], ["O", 0.1526, 0.6035, 0.2455], ["O", 0.4435, 0.9462, 0.9409], ["O", 0.8864, 0.5338, 0.2872], ["O", 0.578, 0.7249, 0.3178], ["O", 0.3662, 0.6123, 0.1395], ["Al", 0.6853, 0.2083, 0.3699], ["Al", 0.0115, 0.06, 0.7218], ["Al", 0.8498, 0.2315, 0.8399], ["Al", 0.1188, 0.6169, 0.882], ["O", 0.0537, 0.7238, 0.9715], ["Al", 0.0826, 0.8766, 0.935], ["O", 0.6212, 0.5035, 0.2028], ["O", 0.7054, 0.2646, 0.8807], ["Y", 0.9912, 0.5765, 0.644], ["O", 0.7989, 0.6439, 0.9967], ["O", 0.4262, 0.9066, 0.4066], ["O", 0.8421, 0.4504, 0.534], ["Y", 0.2609, 0.4729, 0.5508], ["Al", 0.1291, 0.8249, 0.6763], ["O", 0.6194, 0.9704, 0.8106], ["O", 0.231, 0.892, 0.9492], ["Al", 0.454, 0.6445, 0.6666], ["O", 0.4344, 0.6699, 0.514], ["O", 0.8022, 0.8357, 0.7145]]}, "run_times": ["r²SCAN and HSE06 on the channel in our DFT code, 2 runs (3 to 12 atoms): 17 to 235 s each on 16 vCPUs (AMD EPYC, Intel Xeon).", "melt and quench of the film with PET-MAD, 16 runs (172 atoms): 1,478 to 4,420 s each on 4 vCPUs (AMD EPYC, Intel Xeon).", "relaxation of the sheet on the film with PET-MAD and D3, 16 runs (208 atoms): 349 to 1,325 s each on 4 vCPUs (AMD EPYC, Intel Xeon).", "r²SCAN+rVV10 relaxation of the stack in our DFT code, 16 runs (208 atoms): 93 to 242 s each on 16 vCPUs (AMD EPYC, Intel Xeon).", "melt, quench and vibrations of the glass with PET-MAD, on its energy's gradient, 6 runs (115 atoms): 2,266 to 3,329 s each on 4 vCPUs (AMD EPYC, Intel Xeon).", "r²SCAN relaxation of the glass in our DFT code, 6 runs (115 atoms): 130 to 375 s each on 16 vCPUs (Intel Xeon).", "levels of the glass in our DFT code, once with HSE06 and twice with dielectric-dependent PBE0, 6 runs (115 atoms): 246 to 623 s each on 16 vCPUs (Intel Xeon)."]}